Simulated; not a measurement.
{"formula": "In2PaTaO8", "space_group": "Cmmm", "property": "Bader charges", "method": {"name": "r²SCAN, with Bader's analysis of the density", "program": "our DFT code", "known_error": "In our tests on over 100 crystals, our DFT code's and VASP's mean charges of an element differed by 0.01 e in the median, and by about 0.3 e at most, in perchlorates, where our DFT code's match a calculation with all the electrons."}, "notes": ["A Bader charge is not an oxidation state: in a salt it's usually smaller, and in an alloy it also counts how the atoms share the space.", "Our own script averages the atoms' charges, and gives any maximum of the density on a bond between two like atoms of a non-metal or metalloid to those atoms.", "The values leave out spin–orbit coupling.", "The remaining notes are on the crystal's structure and ground state.", "Few compounds of Pa have been made, so a missing competing phase is likelier than usual.", "Where empty 5f levels set the gap, that in r²SCAN can be far narrower than a hybrid functional's, and we haven't tested it against measurement.", "With spin–orbit coupling a gap in r²SCAN is usually too narrow, so it needn't be nearer the real one than the gap without."], "values": {"mean_charges_e": {"In": 2.03, "Pa": 2.99, "Ta": 3.04, "O": -1.26}, "mean_basin_volumes_Å3": {"In": 11.7, "Pa": 15.9, "Ta": 9.1, "O": 13.8}}, "structure": {"cell": {"a": 6.843, "b": 6.956, "c": 6.666}, "sites": [["In", "4k", 0, 0, 0.2611], ["Pa", "2b", 0.5, 0, 0], ["Ta", "2c", 0.5, 0, 0.5], ["O", "4g", 0.1935, 0, 0], ["O", "4h", 0.2108, 0, 0.5], ["O", "8n", 0, 0.3139, 0.2711]], "relaxed_in": "r²SCAN", "starting_structure": "a calculated one from the Alexandria database"}, "ground_state": {"method": "r²SCAN", "program": "our DFT code", "energy_above_hull_meV_per_atom": 30, "magnetic_order": "none"}, "run_times": {"this_property": ["Our DFT code, r²SCAN single point with Bader charges (12 atoms, 256 k-points): 22 s on 4 vCPUs (Intel Xeon)."]}}